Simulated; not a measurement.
{"series": "Core levels after a step on amorphous SiO₂ with 4.1 OH per nm²: SiMe₂(NMe₂)₂ binds at O–H and loses L as HL", "what_changes": "which ligand L reacts", "about": "These values are gathered from the members' own records, and the series may have further members that aren't given here. A pair of members is compared in the methods that have both. The methods disagree on it if two put it in opposite orders, each by more than any stated margin, and it's otherwise too close to tell if one is within that margin. Signs are counted likewise. A percentage is null where the mean size is within the margin. Agreement between methods doesn't show that they're right.", "quantities": [{"quantity": "Si 2p3/2 binding energy from the clean face's vacuum level, in eV", "methods_and_checks": ["Plane-wave PAW DFT in VASP 6.6.1, as the difference of total energies with and without a core hole, corrected on a surface for the hole's periodic images. Each functional takes the same structure, which r²SCAN+rVV10 in our DFT code relaxed, mostly from a learned potential's proposal. Each element's binding energies are tied to one measured line, so the functionals' agreement on their size shows little, and it's their changes between members that test them. The runs have a frozen core, and on our test molecules r²SCAN's 2p shifts of Al, Si, P and S were on average 6 to 7% larger than all-electron PySCF's, by up to 0.6 eV, and some metals' were off by as large a share or more. A small shift whose initial- and final-state parts nearly cancel can be off by a larger one. A member with unlike atoms of an element gives the sort that its note names. Unless the quantity names an element, that atom can be of another element from one member to the next, as the one that binds comes first. Outside metals each face has its own zero, its vacuum level, so a change of binding energy between faces includes that of their potentials, and spectra wouldn't show it as it stands. Members can differ in their site and coverage, and their own records have the known errors."], "members": [{"member": "Me", "note": "2p3/2 of Si in C5H15N2Si, bonded to 2 N and C, and to O of the surface; its sort is unchecked against measurements", "r²SCAN": 107.05, "HSE06": 107.09, "PBEsol": 106.92}, {"member": "NMe₂", "note": "2p3/2 of Si in C4H12NSi, bonded to N and 2 C, and to O of the surface; its own record has a doubt; its sort is unchecked against measurements", "r²SCAN": 107.15, "HSE06": 107.18, "PBEsol": 107.06}], "agreement": {"margin": 0.1, "all methods": {"on_each_member's_sign": {"agree": 2, "disagree": 0}, "on_each_pair's_order": {"agree": 0, "disagree": 0, "too_close_to_tell": 1}}, "HSE06 against r²SCAN": {"on_each_member's_sign": {"agree": 2, "disagree": 0}, "on_each_pair's_order": {"agree": 0, "disagree": 0, "too_close_to_tell": 1}, "mean_difference": 0.035, "mean_absolute_difference_as_percent_of_the_mean_size": 0.0, "mean_absolute_difference_in_changes_between_members_as_percent_of_their_mean_size": 10.0}, "PBEsol against r²SCAN": {"on_each_member's_sign": {"agree": 2, "disagree": 0}, "on_each_pair's_order": {"agree": 0, "disagree": 0, "too_close_to_tell": 1}, "mean_difference": -0.11, "mean_absolute_difference_as_percent_of_the_mean_size": 0.1, "mean_absolute_difference_in_changes_between_members_as_percent_of_their_mean_size": 40.0}}}, {"quantity": "N 1s binding energy from the clean face's vacuum level, in eV", "methods_and_checks": ["Plane-wave PAW DFT in VASP 6.6.1, as the difference of total energies with and without a core hole, corrected on a surface for the hole's periodic images. Each functional takes the same structure, which r²SCAN+rVV10 in our DFT code relaxed, mostly from a learned potential's proposal. Each element's binding energies are tied to one measured line, so the functionals' agreement on their size shows little, and it's their changes between members that test them. The runs have a frozen core, and on our test molecules r²SCAN's 2p shifts of Al, Si, P and S were on average 6 to 7% larger than all-electron PySCF's, by up to 0.6 eV, and some metals' were off by as large a share or more. A small shift whose initial- and final-state parts nearly cancel can be off by a larger one. A member with unlike atoms of an element gives the sort that its note names. Unless the quantity names an element, that atom can be of another element from one member to the next, as the one that binds comes first. Outside metals each face has its own zero, its vacuum level, so a change of binding energy between faces includes that of their potentials, and spectra wouldn't show it as it stands. Members can differ in their site and coverage, and their own records have the known errors."], "members": [{"member": "Me", "note": "1s of N in C5H15N2Si, bonded to 2 C and Si; the mean of 1 at 403.93 and 1 at 404.41 in r²SCAN; its sort is unchecked against measurements", "r²SCAN": 404.17, "HSE06": 404.21, "PBEsol": 404.29}, {"member": "NMe₂", "note": "1s of N in C4H12NSi, bonded to 2 C and Si; its own record has a doubt; its sort is unchecked against measurements", "r²SCAN": 404.63, "HSE06": 404.66, "PBEsol": 404.75}], "agreement": {"margin": 0.1, "all methods": {"on_each_member's_sign": {"agree": 2, "disagree": 0}, "on_each_pair's_order": {"agree": 1, "disagree": 0}}, "HSE06 against r²SCAN": {"on_each_member's_sign": {"agree": 2, "disagree": 0}, "on_each_pair's_order": {"agree": 1, "disagree": 0}, "mean_difference": 0.035, "mean_absolute_difference_as_percent_of_the_mean_size": 0.0, "mean_absolute_difference_in_changes_between_members_as_percent_of_their_mean_size": 2.2}, "PBEsol against r²SCAN": {"on_each_member's_sign": {"agree": 2, "disagree": 0}, "on_each_pair's_order": {"agree": 1, "disagree": 0}, "mean_difference": 0.12, "mean_absolute_difference_as_percent_of_the_mean_size": 0.0, "mean_absolute_difference_in_changes_between_members_as_percent_of_their_mean_size": 0.0}}}, {"quantity": "C 1s binding energy from the clean face's vacuum level, in eV", "methods_and_checks": ["Plane-wave PAW DFT in VASP 6.6.1, as the difference of total energies with and without a core hole, corrected on a surface for the hole's periodic images. Each functional takes the same structure, which r²SCAN+rVV10 in our DFT code relaxed, mostly from a learned potential's proposal. Each element's binding energies are tied to one measured line, so the functionals' agreement on their size shows little, and it's their changes between members that test them. The runs have a frozen core, and on our test molecules r²SCAN's 2p shifts of Al, Si, P and S were on average 6 to 7% larger than all-electron PySCF's, by up to 0.6 eV, and some metals' were off by as large a share or more. A small shift whose initial- and final-state parts nearly cancel can be off by a larger one. A member with unlike atoms of an element gives the sort that its note names. Unless the quantity names an element, that atom can be of another element from one member to the next, as the one that binds comes first. Outside metals each face has its own zero, its vacuum level, so a change of binding energy between faces includes that of their potentials, and spectra wouldn't show it as it stands. Members can differ in their site and coverage, and their own records have the known errors."], "members": [{"member": "Me", "note": "1s of C in C5H15N2Si, bonded to 3 H and N; its sort is unchecked against measurements", "r²SCAN": 290.95, "HSE06": 290.96, "PBEsol": 290.86}, {"member": "NMe₂", "note": "1s of C in C4H12NSi, bonded to 3 H and N; its own record has a doubt; its sort is unchecked against measurements", "r²SCAN": 291.25, "HSE06": 291.27, "PBEsol": 291.17}], "agreement": {"margin": 0.1, "all methods": {"on_each_member's_sign": {"agree": 2, "disagree": 0}, "on_each_pair's_order": {"agree": 1, "disagree": 0}}, "HSE06 against r²SCAN": {"on_each_member's_sign": {"agree": 2, "disagree": 0}, "on_each_pair's_order": {"agree": 1, "disagree": 0}, "mean_difference": 0.015, "mean_absolute_difference_as_percent_of_the_mean_size": 0.0, "mean_absolute_difference_in_changes_between_members_as_percent_of_their_mean_size": 3.3}, "PBEsol against r²SCAN": {"on_each_member's_sign": {"agree": 2, "disagree": 0}, "on_each_pair's_order": {"agree": 1, "disagree": 0}, "mean_difference": -0.085, "mean_absolute_difference_as_percent_of_the_mean_size": 0.0, "mean_absolute_difference_in_changes_between_members_as_percent_of_their_mean_size": 3.3}}}, {"quantity": "shift from the substrate's own line, of a surface atom that the species has changed, in eV", "methods_and_checks": ["Plane-wave PAW DFT in VASP 6.6.1, as the difference of total energies with and without a core hole, corrected on a surface for the hole's periodic images. Each functional takes the same structure, which r²SCAN+rVV10 in our DFT code relaxed, mostly from a learned potential's proposal. Each element's binding energies are tied to one measured line, so the functionals' agreement on their size shows little, and it's their changes between members that test them. The runs have a frozen core, and on our test molecules r²SCAN's 2p shifts of Al, Si, P and S were on average 6 to 7% larger than all-electron PySCF's, by up to 0.6 eV, and some metals' were off by as large a share or more. A small shift whose initial- and final-state parts nearly cancel can be off by a larger one. A member with unlike atoms of an element gives the sort that its note names. Unless the quantity names an element, that atom can be of another element from one member to the next, as the one that binds comes first. Outside metals each face has its own zero, its vacuum level, so a change of binding energy between faces includes that of their potentials, and spectra wouldn't show it as it stands. Members can differ in their site and coverage, and their own records have the known errors."], "members": [{"member": "Me", "note": "1s of surface O bonded to Si, and to Si of the species; its sort is unchecked against measurements", "r²SCAN": -0.45, "HSE06": -0.47, "PBEsol": -0.42}, {"member": "NMe₂", "note": "1s of surface O bonded to Si, and to Si of the species; its own record has a doubt; its sort is unchecked against measurements", "r²SCAN": -0.29, "HSE06": -0.3, "PBEsol": -0.25}], "agreement": {"margin": 0.1, "all methods": {"on_each_member's_sign": {"agree": 2, "disagree": 0}, "on_each_pair's_order": {"agree": 1, "disagree": 0}}, "HSE06 against r²SCAN": {"on_each_member's_sign": {"agree": 2, "disagree": 0}, "on_each_pair's_order": {"agree": 1, "disagree": 0}, "mean_difference": -0.015, "mean_absolute_difference_as_percent_of_the_mean_size": 4.1, "mean_absolute_difference_in_changes_between_members_as_percent_of_their_mean_size": 6.2}, "PBEsol against r²SCAN": {"on_each_member's_sign": {"agree": 2, "disagree": 0}, "on_each_pair's_order": {"agree": 1, "disagree": 0}, "mean_difference": 0.035, "mean_absolute_difference_as_percent_of_the_mean_size": 9.5, "mean_absolute_difference_in_changes_between_members_as_percent_of_their_mean_size": 6.2}}}]}